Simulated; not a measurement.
{"formula": "Bi3TaO7", "space_group": "P-1", "property": "effective masses", "method": {"name": "r²SCAN without spin–orbit coupling or phonons, as the bare bands' conductivity masses, averaged over each edge's carriers at 300 K", "program": "The DFT code and BoltzTraP2 26.3.1", "known_error": "Without spin–orbit coupling, masses in compounds of Tl, Pb, Bi, Po or At can be far off, and in our tests on two lead chalcogenides were about four times the measured ones or more."}, "notes": ["A carrier's mass is the harmonic mean over directions.", "The distance to the next band is the least at one k-point, among the states within 0.1 eV of the edge.", "Spin–orbit coupling on its heavy atoms can change the masses markedly.", "Coordinates of k are in the reciprocal axes of the conventional cell.", "The remaining notes are on the crystal's structure and ground state.", "With spin–orbit coupling a gap in r²SCAN is usually too narrow, so it needn't be nearer the real one than the gap without."], "caution": "The crystal's structure or ground state is in some doubt; see the notes after the results.", "values": {"electron_mass_mₑ": 1.5, "electron_masses_by_direction_mₑ": {"at 14° from [101]": 0.96, "at 22° from [01−1]": 1.9, "at 10° from [1−1−1]": 2.3}, "electron_density_of_states_mass_mₑ": 3.0, "effective_density_of_conduction_states_at_300_K_per_cm3": 1.3e+20, "conduction_bottom_at": "near k = (0.28, 0.25, −0.42)", "distance_to_the_next_conduction_band_eV": 0.3, "hole_mass_mₑ": 1.2, "hole_masses_by_direction_mₑ": {"at 23° from [110]": 0.68, "at 17° from [011]": 1.6, "at 19° from [1−11]": 2.4}, "hole_density_of_states_mass_mₑ": 1.4, "effective_density_of_valence_states_at_300_K_per_cm3": 4.2e+19, "valence_top_at": "zone-boundary point k = (0.5, 0.5, 0)", "distance_to_the_next_valence_band_eV": 0.3}, "structure": {"cell": {"a": 6.668, "b": 6.979, "c": 7.626, "alpha": 73.2, "beta": 88.99, "gamma": 75.71}, "sites": [["Bi", "2i", 0.2596, 0.4903, 0.3798], ["Bi", "2i", 0.267, 0.5361, 0.8718], ["Bi", "2i", 0.4866, 0.0135, 0.7562], ["Ta", "1a", 0, 0, 0], ["Ta", "1b", 0, 0, 0.5], ["O", "2i", 0.0894, 0.9333, 0.7672], ["O", "2i", 0.1055, 0.6987, 0.1249], ["O", "2i", 0.1008, 0.6979, 0.5294], ["O", "2i", 0.2748, 0.0418, 0.4347], ["O", "2i", 0.2743, 0.0522, 0.0319], ["O", "2i", 0.4734, 0.3346, 0.1298], ["O", "2i", 0.4743, 0.3807, 0.689]], "relaxed_in": "r²SCAN", "starting_structure": "a guess, made by putting other elements into another crystal's structure, and relaxing or resizing it with learned potentials"}, "ground_state": {"method": "r²SCAN", "program": "dft", "energy_above_hull_meV_per_atom": 0, "magnetic_order": "none"}, "notes_on_the_results": {"notes": ["The remaining notes are on the crystal's structure and ground state.", "Learned potentials relaxed some other structures of this formula and put them higher, and DFT didn't calculate them, so one may still be lower.", "Without spin–orbit coupling, a wide gap in r²SCAN of an oxide of Bi is typically within about 10% of the measured edge of absorption."]}, "run_times": {"this_property": ["r²SCAN single point with band energies, 5 runs (22 atoms, 36 k-points): from 13 s (bands at 91 k-points) to 59 s (bands at 320 k-points) on 16 vCPUs, summing to 2.4 min.", "r²SCAN single point with band energies (22 atoms, 36 k-points, bands at 1 k-point): 16 s on 4 vCPUs (AMD EPYC).", "BoltzTraP2, band interpolation and Boltzmann transport (22 atoms, 4 bands, 588 irreducible k-points): 8 s on 4 vCPUs (AMD EPYC).", "Together these used 40 vCPU-minutes."]}}